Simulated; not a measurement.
{"formula": "In2Cr2F7", "space_group": "Cmmm", "property": "electric field gradients and quadrupole couplings", "method": {"name": "r²SCAN+U (U = 1 eV on Cr)", "program": "dft", "known_error": "In our tests on 74 crystals, none a known magnet or with a U, 83 quadrupole couplings lay typically 10% from the measured ones, but small ones can be far off, and in four salts with nearly degenerate d orbitals Fe's Mössbauer splittings were mostly 1.6 to 3 times too large."}, "notes": ["The gradients are for atoms at rest. Vzz is the tensor's principal value of largest size. A coupling is the size of eQVzz/h, for the isotope's tabulated quadrupole moment Q (Stone, IAEA, INDC(NDS)-0833, 2021). A site's number counts its element's sites in the structure's order.", "Spin–orbit coupling is left out, which can move the gradients at and beside In. In our tests it moved some heavy elements' by next to nothing, and Bi's in Bi₂Se₃ by over half.", "The gradients are those of the magnetic state, whose order, uneven filling of the orbitals or slight distortion can give a site a gradient or an asymmetry that the structure's symmetry forbids. Where it makes a site's atoms differ, the largest is given. An NQR line leaves out the hyperfine field of that order, which would split it.", "The remaining notes are on the crystal's structure and ground state.", "r²SCAN+U can choose the wrong magnetic order, or give one to a crystal that really has none."], "caution": "Some of these results are doubtful; see the notes after them.", "values": {"sites": {"In": {"Vzz_1e21_V_per_m2": -19.7, "asymmetry": 0.4, "Vzz_axis": "along a", "isotope": "115In", "quadrupole_coupling_size_MHz": 367, "highest_NQR_line_MHz": 60.4}, "Cr": {"Vzz_1e21_V_per_m2": -10.0, "asymmetry": 0.48, "isotope": "53Cr", "quadrupole_coupling_size_MHz": 36.3, "highest_NQR_line_MHz": 18.9}, "F1": {"Vzz_1e21_V_per_m2": 4.77, "asymmetry": 0.25}, "F2": {"Vzz_1e21_V_per_m2": 5.86, "asymmetry": 0.37}, "F3": {"Vzz_1e21_V_per_m2": -3.91, "asymmetry": 0.93}}}, "structure": {"cell": {"a": 6.42, "b": 8.757, "c": 5.478}, "sites": [["In", "4g", 0.2752, 0, 0], ["Cr", "4j", 0, 0.2437, 0.5], ["F", "2c", 0.5, 0, 0.5], ["F", "4k", 0, 0, 0.244], ["F", "8m", 0.25, 0.25, 0.2644]], "relaxed_in": "r²SCAN+U (U = 1 eV on Cr)", "starting_structure": "a calculated one from the Alexandria database"}, "ground_state": {"method": "r²SCAN+U", "program": "dft", "energy_above_hull_meV_per_atom": 197, "magnetic_order": "antiferromagnetic"}, "notes_on_the_results": {"notes": ["By Löwdin's projections, In's p orbital along the axis of Vzz holds 0.49 electrons, and the two across it 0.25 each on average. These counts move charge from anions to cations, so they compare only between sites with like neighbours, and to about 0.03 electron. In our tests such counts followed large changes of a gradient, but not always those of about 10%.", "At Cr, F1, F2 and F3, a coarser mesh of k-points may change the gradient by up to a quarter, or by 0.04 × 10²¹ V/m² where it is small.", "Where the asymmetry is near 1, Vzz's sign and axis say little.", "The remaining notes are on the crystal's structure and ground state.", "The electrons with a U may settle in several states, and this is the lowest that a search found in this cell.", "The crystal comes out as a metal with its U, which suits insulators: a U favours moments, and an order of charges or orbitals that would open a gap can be missed."]}, "run_times": {"this_property": ["r²SCAN+U single point with electric field gradients, 2 runs (22 atoms, spin-polarised): 51 s (288 k-points) and 76 s (640 k-points) on 16 vCPUs (AMD EPYC).", "r²SCAN+U single point (22 atoms, 288 k-points, spin-polarised): 65 s on 16 vCPUs (AMD EPYC).", "Together these used 51 vCPU-minutes."]}}